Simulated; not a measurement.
{"formula": "Ca2RhZn3", "space_group": "R-3m", "property": "optical response and colour of a metal", "method": {"name": "r²SCAN", "program": "dft", "known_error": "In our tests on 21 metals, its reflectance near 633 nm missed the measured one by 4 percentage points in the median, but by 19 to 28 in copper, TiN and AuAl₂, and in an earlier test by 38 in VN."}, "notes": ["The spectrum is that of independent particles, without local fields or spin–orbit coupling. The free electrons' damping isn't calculated, but taken as 0.1 eV. The transitions between bands are smeared by 0.1 eV, and their lifetimes, which would smooth peaks and dips, are left out.", "A reflectance is a flat surface's at normal incidence, and the colour is that of its mirror reflection in daylight. They and ε are means over polarisations. The film is free-standing and has that mean ε, and the sunlight is AM1.5G. The sphere is far smaller than the wavelength, and a value for a range is a mean over photon energy.", "The lowest plasmon is taken as the first energy at which ε₁ rises through zero with an ε₂ under 2, or under 5 if that zero is sharp. The strongest peak of energy loss can lie far higher. Over 8 eV ε₁ often grazes zero, so the plasmon can be many eV wide, and another zero could have counted. Its energy hasn't been tested against measurement."], "caution": "The crystal's structure or ground state is in some doubt; see the notes after the results.", "structure": {"cell": {"a": 5.382, "c": 13.322}, "sites": [["Ca", "6c", 0, 0, 0.3722], ["Rh", "3a", 0, 0, 0], ["Zn", "9d", 0.5, 0, 0.5]], "relaxed_in": "r²SCAN", "starting_structure": "a calculated one from the Alexandria database"}, "values": {"unscreened_plasma_energy_of_free_electrons_eV": 4.56, "least_unscreened_plasma_energy_over_polarisations_eV": 3.72, "polarisation_of_plasmon_and_onset": "across c", "lowest_plasmon_eV": 11.68, "interband_onset_eV": null, "reflectance_percent": {"450 nm": 56, "550 nm": 61, "633 nm": 63, "650 nm": 65}, "permittivity_at_633_nm": {"ε1": -8.6, "ε2": 13}, "interband_ε2": {"0.5 eV": 82, "0.75 eV": 46, "1 eV": 29, "1.25 eV": 28, "1.5 eV": 21, "2 eV": 13, "3 eV": 8.0, "5 eV": 4.2}, "plasmonic_quality_−ε1/ε2_at_633_nm": 0.66, "colour_CIELAB": {"L*": 82, "a*": 0, "b*": 4, "C*": 4}, "sunlight_absorbed_by_an_opaque_piece_percent": 33, "daylight_through_a_10_nm_film_percent": 32, "width_of_hyperbolic_range_eV": 0.0, "absorption_of_a_small_sphere_in_water_um2_per_um3": {"400 to 700 nm": 24, "700 to 1350 nm": 4.9}, "mean_interband_ε2_from_800_to_2500_nm": 37}, "ground_state": {"method": "r²SCAN", "program": "dft", "energy_above_hull_meV_per_atom": 25, "magnetic_order": "none"}, "notes_on_the_results": {"notes": ["The free electrons' plasma energy is 4.56 eV (4.9 across c and 3.7 along c). The plasmon is given for light polarised across c, where the crystal conducts best. With the transitions between bands, the lowest plasmon lies at 11.68 eV, where that polarisation's ε₁ rises through zero and ε₂, with the free electrons' part, is 0.86.", "Up to 8 eV, the mean ε₂ of the transitions between bands has local peaks of 4.9 at 5.6 eV and 4.2 at 6.7 eV. For light polarised across c, the ε₂ of the transitions between bands is already over 1 at 0.3 eV, the lowest energy that is looked at, so no onset is given. A clear window, in which it stays under 1 just above the plasmon, is looked for only where the plasmon lies under 5 eV.", "At 633 nm, depending on the polarisation, it reflects 61% across c and 69% along c, a contrast of 8 points.", "Between 0.5 and 5 eV, a small sphere of it in water absorbs with its most prominent peak at 4.20 eV, where its cross-section for each volume is 103 μm² per μm³ and ε is −2.0 + 2.6i for the polarisation that absorbs most. The sphere's plasmon needs ε₁ near −3.5 and a small ε₂.", "From 4.68 eV to 5.73 eV, ε₁ is negative for one polarisation and positive for another, and that is the widest of several such stretches. But to count as hyperbolic it has to be larger in size than ε₂ in both, and no such range is 0.05 eV wide. Within that stretch it comes nearest at 5.60 eV, where ε is −0.93 + 4.7i across c and 1.1 + 5.2i along c.", "The remaining notes are on the crystal's structure and ground state.", "The crystal lies 25 meV per atom above another structure of this formula, one built by analogy with a form of Ca₂RhAl₃, in space group P6_3/mmc."]}, "run_times": {"this_property": ["r²SCAN single point with independent-particle optics (6 atoms, 8×8×8 k-mesh, 48 empty bands, k·p interpolation between the k-points): 13 min on 4 vCPUs (AMD EPYC)."]}}